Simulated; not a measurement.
{"material": "amorphous Zr₀.₉Sc₀.₁O₁.₉₅ on InAs", "family": "amorphous insulators on silicon, germanium and other cubic channels", "design": {"channel": "InAs", "host": "Zr", "guest": "Sc", "share": 0.1, "nitrogen": 0}, "what": "one cell of amorphous Zr₀.₉Sc₀.₁O₁.₉₅", "formula": "Sc4Zr31O68", "method": "Quenched from the melt with the learned potential PET-MAD, which also gave the vibrations, and relaxed with its cell in r²SCAN (our DFT code). The gap with vibrations is from one snapshot, so its difference from the gap at rest is noisy. A gap is at Γ. It passes over one filled level for every 20 anions, and up to as many empty ones that are spread over fewer than ten atoms. The optical permittivity is from r²SCAN in VASP.", "check_against_measurements": {"summary": "This method failed its check, against internal photoemission from one group on 12 channels and photoemission from seven groups on silicon. Between channels, a change in the insulator's conduction edge over the channel's valence edge was 0.68 eV off (root mean square), where 0.5 was allowed and predicting no change gives 0.70. A change of insulator was 0.69 eV off for electrons, against 0.64, and 0.87 for holes, against 0.92. Without silica, both were about twice as far off as predicting no change. Against internal photoemission, the conduction edges of insulators other than silica lay 0.5 eV too low on silicon, on average, and 0.5 eV too high on germanium. Barriers for holes were 0.7 eV too high on average, and Al₂O₃'s and HfO₂'s on silicon 0.9 to 2.3 eV too high. Nine of the alloy channels weren't compared, SiGe among them. The channel's gap, which the barrier for electrons subtracts, is unchecked, as are the density, the permittivity and the bonds.", "properties": {}}, "caveats": ["By our own rule, a cell is partly crystallised if its cations' strongest Bragg peak is over half a perfect crystal's. Glassy ones have 0.15 to 0.4 of it, and some lie between.", "The hybrid's gaps of these glasses can miss those of real films by about 2 eV either way. Silica's is 9.9 eV against a measured 8.9 (Afanas'ev and Stesmans, 2000)."], "quench_ps": 13.8, "partly_crystallised": false, "density_g_cm3": 4.897, "optical_permittivity_zz": 4.3, "gap_ev": {"r2scan": 4.302, "hse06": 5.395, "dielectric_dependent_pbe0": 5.996, "dielectric_dependent_pbe0_with_vibrations": 5.721}, "cations": {"Sc": {"anions_around": 6.75, "median_bond_angstrom": 2.157}, "Zr": {"anions_around": 6.484, "median_bond_angstrom": 2.137}}, "largest_force_left_ev_angstrom": 0.034, "structure_from_learned_potential": {"lattice_angstrom": [[11.161, 0.0, 0.0], [0.0, 11.161, 0.0], [0.0, 0.0, 11.161]], "sites_fractional": [["O", 0.2549, 0.7613, 0.0169], ["O", 0.1848, 0.8089, 0.4515], ["O", 0.3481, 0.6823, 0.8077], ["O", 0.8279, 0.7409, 0.1405], ["Zr", 0.7996, 0.5543, 0.1671], ["Zr", 0.8126, 0.8774, 0.2819], ["O", 0.8306, 0.5063, 0.9813], ["Zr", 0.6284, 0.5121, 0.909], ["O", 0.2363, 0.5306, 0.0256], ["O", 0.1508, 0.8494, 0.6748], ["Zr", 0.2171, 0.9432, 0.0631], ["O", 0.3601, 0.9663, 0.8519], ["Zr", 0.6595, 0.7921, 0.0404], ["O", 0.7235, 0.93, 0.4256], ["O", 0.5115, 0.5056, 0.7686], ["Zr", 0.4705, 0.9539, 0.2445], ["Zr", 0.1591, 0.1795, 0.5469], ["Zr", 0.9293, 0.1262, 0.1791], ["O", 0.0793, 0.583, 0.4954], ["Zr", 0.2947, 0.9265, 0.5573], ["O", 0.5336, 0.1143, 0.2565], ["Zr", 0.1473, 0.4693, 0.6207], ["O", 0.7456, 0.1532, 0.0318], ["Sc", 0.1727, 0.7326, 0.8386], ["O", 0.7637, 0.1541, 0.2677], ["O", 0.1325, 0.2997, 0.701], ["O", 0.1607, 0.348, 0.4707], ["O", 0.294, 0.319, 0.9151], ["O", 0.9217, 0.9054, 0.6107], ["O", 0.7977, 0.2228, 0.5351], ["Zr", 0.3926, 0.6508, 0.0904], ["O", 0.4268, 0.623, 0.4492], ["O", 0.1363, 0.5554, 0.785], ["Zr", 0.0204, 0.748, 0.5439], ["O", 0.6464, 0.3547, 0.9771], ["O", 0.4323, 0.4916, 0.2126], ["O", 0.4495, 0.2457, 0.0824], ["O", 0.6145, 0.3495, 0.324], ["O", 0.449, 0.5037, 0.9846], ["O", 0.7624, 0.5371, 0.7606], ["Zr", 0.8321, 0.3174, 0.9765], ["Zr", 0.9356, 0.8356, 0.9975], ["Zr", 0.7906, 0.5335, 0.5726], ["Sc", 0.3346, 0.7453, 0.3526], ["O", 0.4956, 0.7506, 0.975], ["O", 0.0939, 0.8973, 0.9106], ["O", 0.8691, 0.4558, 0.4187], ["Zr", 0.3925, 0.1314, 0.9412], ["O", 0.9973, 0.1187, 0.5975], ["Zr", 0.4712, 0.6202, 0.6299], ["Zr", 0.3328, 0.3853, 0.104], ["O", 0.6442, 0.8962, 0.1872], ["O", 0.0244, 0.6689, 0.9604], ["O", 0.9634, 0.7187, 0.7365], ["O", 0.1883, 0.3693, 0.2106], ["O", 0.5409, 0.1463, 0.8436], ["O", 0.6104, 0.7387, 0.7163], ["O", 0.8693, 0.9614, 0.1163], ["Zr", 0.8199, 0.0374, 0.5251], ["Zr", 0.7882, 0.3006, 0.3724], ["O", 0.9458, 0.4526, 0.6534], ["O", 0.9776, 0.375, 0.8668], ["O", 0.824, 0.7019, 0.5631], ["Sc", 0.9337, 0.2705, 0.7001], ["O", 0.631, 0.9129, 0.8954], ["O", 0.7233, 0.997, 0.6796], ["O", 0.9619, 0.7961, 0.3749], ["O", 0.9893, 0.2403, 0.0492], ["Zr", 0.4676, 0.8351, 0.8137], ["Zr", 0.701, 0.0817, 0.8508], ["O", 0.644, 0.6089, 0.0692], ["O", 0.2755, 0.0872, 0.6404], ["O", 0.2701, 0.8984, 0.2357], ["O", 0.4105, 0.9128, 0.4149], ["O", 0.247, 0.6432, 0.2372], ["O", 0.9698, 0.2656, 0.3122], ["Zr", 0.9367, 0.557, 0.8307], ["O", 0.7958, 0.2345, 0.8085], ["O", 0.9874, 0.5404, 0.2065], ["Zr", 0.6235, 0.2345, 0.1594], ["O", 0.7933, 0.7441, 0.9091], ["Zr", 0.1155, 0.6401, 0.1211], ["O", 0.3214, 0.5046, 0.6432], ["O", 0.9318, 0.0154, 0.345], ["O", 0.3977, 0.003, 0.0778], ["O", 0.0656, 0.818, 0.1438], ["O", 0.464, 0.7507, 0.2227], ["Zr", 0.0993, 0.9223, 0.3168], ["Zr", 0.0285, 0.9746, 0.7496], ["Zr", 0.0625, 0.4148, 0.3287], ["Zr", 0.7788, 0.8111, 0.7291], ["O", 0.0955, 0.0445, 0.1742], ["Sc", 0.3367, 0.4983, 0.8382], ["O", 0.4081, 0.8088, 0.6339], ["O", 0.6122, 0.5187, 0.5356], ["O", 0.8755, 0.9431, 0.8466], ["O", 0.2096, 0.112, 0.9745], ["O", 0.7849, 0.3663, 0.1672], ["Zr", 0.1176, 0.255, 0.9079], ["O", 0.1784, 0.0418, 0.4334], ["Zr", 0.5495, 0.522, 0.3531], ["O", 0.6952, 0.603, 0.3056], ["O", 0.0216, 0.1381, 0.8191]]}, "structure_after_r2scan": {"lattice_angstrom": [[10.933, -0.003, 0.235], [-0.003, 11.413, -0.218], [0.235, -0.218, 11.141]], "sites_fractional": [["O", 0.2596, 0.7565, 0.0118], ["O", 0.1937, 0.8087, 0.4465], ["O", 0.349, 0.6795, 0.7928], ["O", 0.8194, 0.7489, 0.1466], ["Zr", 0.7948, 0.5539, 0.1633], ["Zr", 0.8189, 0.8896, 0.2807], ["O", 0.8342, 0.5091, 0.9806], ["Zr", 0.6286, 0.5361, 0.8977], ["O", 0.2326, 0.5333, 0.0258], ["O", 0.1621, 0.8249, 0.673], ["Zr", 0.2285, 0.9387, 0.0533], ["O", 0.3459, 0.9485, 0.8839], ["Zr", 0.6459, 0.7894, 0.0607], ["O", 0.7288, 0.9325, 0.4317], ["O", 0.5097, 0.5142, 0.7621], ["Zr", 0.4673, 0.9653, 0.2492], ["Zr", 0.1596, 0.1778, 0.5449], ["Zr", 0.9505, 0.1303, 0.1841], ["O", 0.0808, 0.5759, 0.4891], ["Zr", 0.2949, 0.917, 0.5618], ["O", 0.5156, 0.126, 0.2822], ["Zr", 0.1502, 0.4631, 0.6141], ["O", 0.7068, 0.1637, 0.025], ["Sc", 0.1723, 0.7256, 0.833], ["O", 0.7671, 0.1602, 0.2597], ["O", 0.1441, 0.2996, 0.6976], ["O", 0.1547, 0.3425, 0.4664], ["O", 0.2922, 0.3169, 0.918], ["O", 0.9479, 0.9125, 0.6142], ["O", 0.7782, 0.2084, 0.5383], ["Zr", 0.3928, 0.647, 0.0803], ["O", 0.4301, 0.634, 0.4486], ["O", 0.1394, 0.5459, 0.7865], ["Zr", 0.0272, 0.7474, 0.5395], ["O", 0.6496, 0.3733, 0.9205], ["O", 0.434, 0.4949, 0.2147], ["O", 0.4511, 0.2534, 0.0842], ["O", 0.6115, 0.3423, 0.3439], ["O", 0.4459, 0.4986, 0.9797], ["O", 0.7689, 0.5564, 0.7579], ["Zr", 0.8109, 0.3188, 0.9711], ["Zr", 0.9312, 0.8382, 0.9979], ["Zr", 0.7928, 0.5413, 0.5729], ["Sc", 0.3485, 0.748, 0.3422], ["O", 0.5095, 0.7209, 0.9519], ["O", 0.0982, 0.8902, 0.9096], ["O", 0.8644, 0.4483, 0.4231], ["Zr", 0.3904, 0.1367, 0.9486], ["O", 0.9911, 0.1404, 0.5735], ["Zr", 0.4682, 0.6297, 0.6322], ["Zr", 0.3318, 0.3923, 0.1025], ["O", 0.6471, 0.9152, 0.1974], ["O", 0.0237, 0.6708, 0.962], ["O", 0.9699, 0.7109, 0.7367], ["O", 0.1832, 0.3791, 0.2105], ["O", 0.528, 0.1173, 0.8293], ["O", 0.6156, 0.7384, 0.7191], ["O", 0.8764, 0.973, 0.1151], ["Zr", 0.8234, 0.0314, 0.5387], ["Zr", 0.7851, 0.2898, 0.3858], ["O", 0.9457, 0.4473, 0.652], ["O", 0.9692, 0.3672, 0.8625], ["O", 0.8333, 0.7066, 0.5618], ["Sc", 0.9298, 0.2705, 0.7], ["O", 0.6203, 0.9128, 0.9215], ["O", 0.7258, 0.9768, 0.6875], ["O", 0.9707, 0.8039, 0.3757], ["O", 0.9772, 0.234, 0.0427], ["Zr", 0.4721, 0.8368, 0.8225], ["Zr", 0.6969, 0.0701, 0.858], ["O", 0.639, 0.6074, 0.0771], ["O", 0.2201, 0.0542, 0.665], ["O", 0.2794, 0.8948, 0.2303], ["O", 0.4191, 0.9055, 0.4146], ["O", 0.2502, 0.6525, 0.2311], ["O", 0.9673, 0.2725, 0.3092], ["Zr", 0.9422, 0.5523, 0.8319], ["O", 0.796, 0.2125, 0.8065], ["O", 0.9834, 0.5462, 0.2109], ["Zr", 0.6123, 0.2304, 0.1796], ["O", 0.7858, 0.7462, 0.9172], ["Zr", 0.1114, 0.6482, 0.1226], ["O", 0.3254, 0.5008, 0.6317], ["O", 0.9395, 0.0208, 0.3472], ["O", 0.3987, 0.0227, 0.0877], ["O", 0.066, 0.8254, 0.1439], ["O", 0.477, 0.7643, 0.194], ["Zr", 0.1098, 0.9254, 0.3174], ["Zr", 0.054, 0.9722, 0.7555], ["Zr", 0.0552, 0.4256, 0.3358], ["Zr", 0.7883, 0.8027, 0.7364], ["O", 0.1133, 0.047, 0.1771], ["Sc", 0.3358, 0.4917, 0.8321], ["O", 0.4203, 0.8257, 0.643], ["O", 0.614, 0.5256, 0.5394], ["O", 0.88, 0.9393, 0.851], ["O", 0.2043, 0.1108, 0.9661], ["O", 0.7564, 0.3749, 0.1543], ["Zr", 0.1126, 0.2504, 0.9044], ["O", 0.2016, 0.0413, 0.4327], ["Zr", 0.5462, 0.5125, 0.3604], ["O", 0.6901, 0.5948, 0.3102], ["O", 0.022, 0.1376, 0.8044]]}, "run_times": ["r²SCAN and HSE06 on the channel's crystal in our DFT code (8 atoms): 52 s on 16 vCPUs (AMD EPYC).", "melt, quench and vibrations of the glass with PET-MAD, 6 runs (103 atoms): 1,187 to 2,094 s each on 4 vCPUs (AMD EPYC, Intel Xeon).", "r²SCAN relaxation of the glass in our DFT code, 6 runs (103 atoms): 127 to 1,680 s each on 16 vCPUs (AMD EPYC, Intel Xeon).", "levels of the glass in our DFT code, once with HSE06 and twice with dielectric-dependent PBE0, 6 runs (103 atoms): 206 to 635 s each on 16 vCPUs (AMD EPYC, Intel Xeon).", "melt and quench of the insulator on the channel with PET-MAD, 10 runs (262 atoms): 1,004 to 2,308 s each on 16 vCPUs (AMD EPYC).", "r²SCAN relaxation of the stack in our DFT code, 10 runs (262 atoms): 303 to 997 s each on 16 vCPUs (AMD EPYC, Intel Xeon)."]}